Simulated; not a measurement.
{"material": "amorphous As₁₆P₅Se₇₉", "family": "infrared chalcogenide glasses", "design": {"base": "Se", "second": "As", "second_percent": 16, "third": "P", "third_percent": 5, "fourth": null, "fourth_percent": 0}, "nominal_atomic_percent": {"As": 16.0, "P": 5.0, "Se": 79.0}, "method": "One cell of this glass, which learned potentials quenched from the melt and DFT then relaxed. One cell's values scatter about the glass's. The melts were cooled under a load, which was chosen to bring six trial glasses near their measured densities. So fast a quench leaves more disorder than a real glass has, and the composition may really crystallise or unmix. VASP then calculated the cells in r²SCAN+rVV10 at one k-point, without spin. A learned potential proposes how the ions follow a strain or a field, and directions in which it slides are pinned. That can leave one cell's modulus a fifth too high. The moduli are Voigt's averages, an upper bound. Neighbours are counted within 0.4 Å of the sum of their covalent radii but not across four-membered rings, and their means are over the atoms. The mean bond length averages each kind of bond's median. The formation energy is from the elements' crystals and molecules, with no correction. The electrons' responses are plain r²SCAN's. The spectrum is of independent electrons on a finer mesh, with the empty bands raised by HSE06's shift. Tauc's line is fitted where α is 100,000 to 400,000 per cm. The index is at 1550 nm, from that spectrum alone. The index leaves out the defects' absorption, below the Tauc gap or under 0.25 eV in r²SCAN. A nearly gapless cell's index can be a fifth from the others'.", "check_against_measurements": {"summary": "Against measurements on chalcogenide films and glasses, this method's mean error, and its root-mean-square error in a change, were: density 3% low and 4% (32 cases, and 1 with no value); Young's modulus 14% low and 20% (32 cases); index 7% high and 11% (18 cases); dielectric constant κ 4% high and 24% (8 cases, and 2 with no value); Tauc gap 22% low and 29% (27 cases). Over amorphous materials of all sorts, they were 1% high and 2% for 50 bond lengths, and 1% high and 13% for 53 coordination numbers. Between like materials the Tauc gap did no better than predicting no change. There were too few cases to judge dielectric constant κ. No formation energy or thermal conductivity was compared.", "properties": {"density": {"bar": "met", "least_change_taken_as_resolved": "10%"}, "Young's modulus": {"bar": "missed, with an error in a change of 20%, against a bar of 13% and 44% for predicting no change", "least_change_taken_as_resolved": "22%"}, "refractive index": {"bar": "missed, with an error in a change of 11%, against a bar of 3.5% and 22% for predicting no change", "least_change_taken_as_resolved": "13%"}, "mean bond length": {"bar": "missed, with an error in a change of 2.7% among films, against a bar of 2% and 22% for predicting no change", "least_change_taken_as_resolved": "4%"}, "mean coordination number": {"bar": "missed, with an error in a change of 13% (15% among films), against a bar of 10% and 69% for predicting no change", "least_change_taken_as_resolved": "17%"}}, "failed": {"Tauc gap, between like materials": "an error in a change of 29%, against a bar of 9% and 24% for predicting no change"}}, "atoms_in_the_cell": {"As": 17, "P": 5, "Se": 81}, "density_g_per_cm3": 4.252, "youngs_modulus_gpa": 15.686, "mean_coordination": 2.214, "mean_bond_length_angstrom": 2.38, "formation_energy_ev_per_atom": 0.031, "bulk_modulus_gpa": 12.684, "shear_modulus_gpa": 6.061, "failures": [], "structure_from_the_learned_potential": {"cubic_cell_side_angstrom": 14.506, "positions_angstrom": {"As": [[4.883, 0.861, 4.353], [2.347, 11.145, 12.127], [5.085, 8.514, 3.143], [3.974, 13.666, 10.358], [12.953, 5.075, 2.035], [3.947, 9.107, 14.442], [1.642, 6.471, 4.099], [10.763, 4.108, 13.639], [13.133, 8.185, 11.129], [4.863, 1.014, 7.814], [14.477, 7.917, 1.522], [7.504, 3.439, 7.49], [0.873, 12.075, 8.272], [13.397, 14.377, 3.727], [9.705, 1.361, 7.127], [8.218, 12.441, 13.363], [9.173, 7.012, 11.709]], "P": [[10.339, 9.122, 9.147], [7.089, 8.575, 9.286], [7.246, 0.169, 1.202], [5.625, 6.646, 1.557], [11.076, 1.772, 5.211]], "Se": [[10.658, 9.783, 13.775], [3.144, 12.44, 5.465], [12.485, 3.413, 10.437], [4.844, 3.312, 13.136], [0.402, 5.66, 0.74], [5.412, 10.211, 1.514], [11.329, 7.657, 3.943], [12.22, 1.361, 11.558], [7.44, 12.679, 7.566], [2.262, 4.368, 10.641], [14.198, 5.065, 7.797], [12.715, 2.705, 1.78], [11.029, 10.792, 7.701], [12.042, 7.556, 9.053], [11.458, 14.454, 7.981], [10.89, 11.367, 4.007], [7.262, 8.459, 4.197], [13.893, 12.075, 11.636], [3.147, 11.811, 9.034], [13.283, 7.561, 5.335], [3.182, 13.6, 1.869], [1.157, 2.964, 12.061], [8.679, 4.848, 12.671], [2.636, 13.523, 12.374], [13.079, 2.065, 5.874], [13.401, 5.168, 5.604], [5.539, 7.183, 13.934], [12.49, 4.979, 12.223], [8.516, 7.963, 2.281], [4.088, 5.058, 1.833], [12.009, 9.513, 2.769], [5.135, 8.279, 8.187], [6.523, 2.599, 3.871], [9.785, 10.311, 5.699], [5.927, 2.757, 9.153], [1.969, 7.554, 6.244], [8.68, 8.555, 13.513], [3.921, 2.334, 6.059], [4.595, 10.595, 5.788], [6.911, 11.223, 5.822], [1.998, 5.542, 7.439], [4.65, 10.286, 12.52], [9.994, 13.575, 9.579], [11.139, 5.945, 0.649], [2.873, 0.971, 9.201], [13.6, 12.74, 5.493], [6.912, 6.97, 10.87], [6.502, 5.426, 6.514], [7.495, 13.427, 11.371], [10.149, 3.404, 3.911], [10.739, 4.646, 7.473], [4.957, 5.948, 8.202], [8.786, 7.963, 7.881], [1.492, 11.003, 14.441], [9.133, 14.443, 0.054], [12.994, 14.157, 0.106], [9.681, 5.212, 5.466], [7.679, 5.782, 1.96], [13.308, 12.663, 1.95], [0.903, 7.987, 10.251], [10.314, 11.694, 12.435], [5.992, 1.2, 12.458], [9.004, 4.371, 9.086], [3.858, 5.4, 4.143], [14.281, 13.533, 9.817], [7.169, 2.42, 1.628], [2.791, 2.704, 13.894], [1.954, 8.485, 2.798], [0.707, 14.006, 6.8], [7.932, 0.07, 6.111], [3.128, 1.272, 2.732], [10.952, 0.147, 3.678], [13.014, 10.409, 10.191], [9.97, 0.732, 11.321], [5.493, 14.324, 14.263], [14.363, 1.469, 0.472], [2.118, 6.542, 11.619], [7.207, 10.588, 9.952], [0.471, 8.919, 13.886], [1.957, 12.362, 3.441], [6.935, 13.406, 2.841]]}}, "structure_relaxed_by_dft": {"cubic_cell_side_angstrom": 14.512, "positions_angstrom": {"As": [[4.857, 0.91, 4.358], [2.327, 11.195, 12.15], [5.094, 8.519, 3.238], [3.986, 13.74, 10.422], [12.91, 5.122, 1.949], [3.94, 9.16, 14.461], [1.717, 6.504, 4.101], [10.676, 4.065, 13.579], [13.135, 8.221, 11.149], [4.897, 1.062, 7.859], [0.054, 7.869, 1.508], [7.56, 3.453, 7.531], [0.972, 12.065, 8.263], [13.375, 14.452, 3.806], [9.75, 1.293, 7.304], [8.216, 12.398, 13.368], [9.048, 6.888, 11.675]], "P": [[10.321, 9.079, 9.139], [7.056, 8.483, 9.264], [7.289, 0.119, 1.253], [5.548, 6.606, 1.611], [11.051, 1.815, 5.306]], "Se": [[10.572, 9.67, 13.686], [3.168, 12.482, 5.456], [12.527, 3.488, 10.312], [4.805, 3.318, 13.272], [0.353, 5.622, 0.624], [5.431, 10.182, 1.566], [11.335, 7.695, 3.886], [12.356, 1.351, 11.356], [7.462, 12.748, 7.523], [2.359, 4.409, 10.633], [14.2, 5.16, 7.707], [12.799, 2.729, 1.919], [11.093, 10.679, 7.672], [12.011, 7.504, 9.109], [11.37, 14.234, 7.951], [11.018, 11.378, 3.984], [7.34, 8.447, 4.212], [13.846, 12.108, 11.635], [3.231, 11.828, 9.12], [13.324, 7.614, 5.237], [3.139, 13.671, 1.889], [1.164, 3.04, 12.017], [8.535, 4.75, 12.68], [2.623, 13.575, 12.436], [13.092, 2.112, 5.906], [13.414, 5.192, 5.521], [5.449, 7.161, 14.0], [12.39, 4.963, 12.167], [8.471, 7.963, 2.22], [4.116, 4.925, 1.956], [11.956, 9.475, 2.603], [5.141, 8.261, 8.064], [6.597, 2.571, 3.896], [9.846, 10.352, 5.643], [5.89, 2.876, 9.16], [1.976, 7.624, 6.228], [8.581, 8.442, 13.483], [3.985, 2.406, 6.098], [4.637, 10.668, 5.833], [6.933, 11.27, 5.757], [2.016, 5.577, 7.392], [4.635, 10.293, 12.498], [9.664, 13.724, 9.604], [11.068, 5.923, 0.551], [2.887, 1.015, 9.231], [13.596, 12.792, 5.564], [6.792, 6.824, 10.793], [6.705, 5.481, 6.479], [7.473, 13.447, 11.4], [10.123, 3.431, 3.999], [10.822, 4.565, 7.546], [4.933, 5.921, 7.98], [8.805, 7.902, 7.863], [1.452, 11.037, 14.463], [9.172, 14.35, 0.099], [13.023, 14.23, 0.09], [9.699, 5.224, 5.588], [7.619, 5.784, 1.984], [13.359, 12.777, 1.95], [0.876, 7.932, 10.197], [10.226, 11.559, 12.336], [5.971, 1.278, 12.535], [9.082, 4.312, 9.17], [3.922, 5.397, 4.246], [14.271, 13.492, 9.75], [7.315, 2.367, 1.665], [2.71, 2.69, 13.912], [2.14, 8.422, 2.692], [0.7, 14.064, 6.864], [7.846, 0.179, 6.172], [3.057, 1.326, 2.774], [10.935, 0.18, 3.76], [13.006, 10.416, 10.164], [10.134, 0.754, 11.451], [5.531, 14.343, 14.332], [14.37, 1.557, 0.513], [2.236, 6.609, 11.549], [7.235, 10.459, 9.975], [0.462, 8.935, 13.886], [1.928, 12.413, 3.463], [6.944, 13.377, 2.899]]}}, "run_times": ["melt and quench on a learned NEP in LAMMPS, and an anneal on PET-MAD-S 1.6, 6 runs (97 to 104 atoms): 750 to 1,241 s each on 4 vCPUs (AMD EPYC, Intel Xeon).", "r²SCAN+rVV10 relaxation in VASP, 6 runs (97 to 104 atoms): 566 to 1,153 s each on 16 vCPUs (AMD EPYC, Intel Xeon).", "r²SCAN response to a field in VASP, 3 runs (97 to 104 atoms): 1,064 to 1,525 s each on 16 vCPUs (Intel Xeon).", "r²SCAN+rVV10 force constants in VASP, 3 runs (97 to 104 atoms): 357 to 991 s each on 16 vCPUs (AMD EPYC, Intel Xeon).", "r²SCAN+rVV10 elastic constants in VASP, 6 runs (97 to 104 atoms): 695 to 2,288 s each on 16 vCPUs (AMD EPYC, Intel Xeon).", "HSE06 levels in VASP, 4 runs (97 to 104 atoms): 160 to 253 s each on 16 vCPUs (AMD EPYC, Intel Xeon).", "r²SCAN optical spectrum in VASP, 4 runs (97 to 104 atoms): 452 to 949 s each on 16 vCPUs (AMD EPYC, Intel Xeon).", "r²SCAN response to a field in VASP, with no result: 137 s on 16 vCPUs (AMD EPYC)."]}